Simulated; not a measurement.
{"formula": "CoSi2", "space_group": "Fm-3m", "property": "sound speeds, the Debye temperature, and rough estimates of the thermal conductivity", "method": {"name": "Christoffel's equation for sound, starting from the crystal as relaxed in optB88-vdW", "program": "VASP 6.6.1", "run_in": "optB88-vdW", "by_quantity": ["Debye temperature, longitudinal speed of sound, transverse speed of sound: optB88-vdW, from the elastic constants"], "in_general": "The elastic constants, from strained cells in the ground state's own method, give the speeds and the Debye temperature. Cahill's model gives the conductivity of a glass, and Slack's formula a rough one for the crystal, with no scattering calculated and the anharmonicity guessed from Poisson's ratio. In our test on 51 measured crystals, with r²SCAN's elastic constants, Slack's was typically off by a factor of 2.6, either way. The ground state's own program gives the stresses. Our own scripts fit the elastic constants to them, and apply the published formulas."}, "structure": {"cell": {"a": 5.371}, "sites": [["Co", "4a", 0, 0, 0], ["Si", "8c", 0.25, 0.25, 0.25]], "relaxed_in": "optB88-vdW", "starting_structure": "a measured one from the Crystallography Open Database"}, "values": {"longitudinal_sound_speed_of_a_polycrystal_in_km/s": 7.24, "shear_sound_speed_of_a_polycrystal_in_km/s": 3.6, "Debye_mean_of_the_sound_speeds_in_km/s": 4.01, "highest_sound_speed_in_any_direction_in_km/s": 7.6, "lowest_sound_speed_in_any_direction_in_km/s": 2.93, "acoustic_impedance_of_a_polycrystal_in_MRayl": 35.7, "Debye_temperature_from_the_elastic_constants_in_K": 508, "least_lattice_thermal_conductivity_at_300_K_by_Cahill's_model_in_W/(m_K)": 1.18, "lattice_thermal_conductivity_at_300_K_by_Slack's_formula_in_W/(m_K)": null}, "notes_on_the_results": {"notes": ["Sound, from the elastic constants by VASP's optB88-vdW: in a polycrystal 7.24 km/s lengthwise and 3.60 in shear, from a bulk modulus of 173 GPa, a shear modulus of 63.8 GPa and a density of 4.93 g/cm³. Its acoustic impedance is 35.7 MRayl.", "The three waves' speeds in km/s are 6.83, 4.12 and 4.12 along a. Over all directions they range from 2.93 to 7.60.", "Debye temperature: 508 K, from a mean speed of 4.01 km/s, which is over the single crystal's directions and weights the slowest waves most.", "Cahill's model gives 1.18 W/(m K) at 300 K for the conductivity that its lattice would have as a glass, which is roughly the least that it could have.", "In optB88-vdW it is a metal, whose electrons carry and scatter heat, so Slack's estimate is left out."]}, "run_times": {"this_calculation": ["The learned potential PET-OMat, finite-difference Hessian to precondition DFT's relaxation, 2 runs (3 atoms): 8 to 9 s each on 4 vCPUs (AMD EPYC).", "VASP, optB88-vdW relaxation in a fixed cell for the elastic constants, 2 runs (3 atoms, 19×19×19 k-mesh, 3 steps): 3.0 to 3.7 min each on 16 vCPUs (AMD EPYC).", "Together these used 1.8 vCPU-hours."]}}